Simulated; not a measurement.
{"step": "CH3CCH* → CH3CC* + H*", "face": "Mo₃Si(110)", "about": "Part of a network of reactions for the thermal atomic layer deposition of Mo3Si on itself. The slab was cut from the crystal at rev-vdW-DF2's lattice (a = 4.891 Å), and is 6.7 Å thick, with its lowest 44% of atoms held and Si outermost. In rev-vdW-DF2 it had the lowest surface energy of 15 endings of 5 low-index faces that aren't polar, each in its smallest cell, at chemical potentials midway between those of the film's equilibria with its two neighbouring solids. In rev-vdW-DF2's tests of this slab with Cl, CO and an adatom, a finer k-mesh than the energies' moved an energy of adsorption by up to 0.008 eV (0.5%), a wider cell (where the site was the same) by 0.005 eV (0.3%), and more held layers by 0.05 eV (3.1%), where the percentages are of those energies' mean size.", "method": "Plane-wave PAW DFT in our DFT code. rev-vdW-DF2 made the structures and vibrations, from starts that learned potentials proposed, and r²SCAN+rVV10, optB88-vdW and RPBE are single points on those structures. optB88-vdW is close kin to rev-vdW-DF2, so their agreement shows little, and RPBE has no dispersion, so it binds large fragments too weakly. A star marks what is adsorbed. Each fragment is alone in its cell on a clean face, where a film that grows is crowded and rough. Energies are electronic, with no zero-point energy unless they say so. The slab is Mo48Si24, with its lowest 32 atoms held, in a cell of 1.35 nm² by 22.5 Å, with a dipole correction. Its k-mesh is 2×2 shifted for structures and 3×3 shifted for energies, which are extrapolated from a Gaussian smearing of 0.2 eV. Each energy had a search for lower electronic states. rev-vdW-DF2's also tested for a magnet, and the other methods have spin only where it found one. Wavenumbers are with the slab held still, so by the reduced mass the stretch of a bond to one of its atoms is too low, by up to about half where that atom is much the lighter. Reactants and products are each at their lowest found, and apart, from runs that aren't among those timed here. Free molecules and solids were relaxed in rev-vdW-DF2 too, in cells and meshes of their own, and each method has one cutoff for them and the slab. Atoms count as bonded within 1.22 times the sum of their covalent radii plus 0.1 Å, and hollows of different stacking aren't told apart.", "search": "The learned potential PET-MAD began 18 scans and 40 guesses with the bonds half made, and refined the lowest, which it also tried at 24 other places. Another learned potential climbed from 32 copies of the lowest tops. DFT tried 3 of the lowest paths, and a lower one may exist. Moves between sites and conformers are taken to be faster than the step. One calculator jumped between all these structures, which is the likely cause of any warning on its trajectory's energy.", "known_errors": ["Against 15 barriers of small molecules on Ru, Rh, Ir and NiAl, derived from measurements (three are those of functionals that match molecular beams, one of them RPBE), the mean absolute error was 0.41 eV (46% of the mean size) in rev-vdW-DF2, 0.50 (55%) in r²SCAN+rVV10, 0.35 (39%) in optB88-vdW and 0.16 (18%) in RPBE. On average rev-vdW-DF2 put the 7 from the gas 0.56 eV (77%) too low, the 5 splittings on the surface 0.29 eV (31%) too low and the 3 recombinations 0.28 eV (22%) too high. In rev-vdW-DF2, 29 differences between them of over 0.2 eV (0.87 on average) were 58% off, and 86% had the right sign. So rev-vdW-DF2 missed our pass mark (0.2 eV and 25%, with differences under 50% off and 85% right in sign). RPBE met it. Trends between faces are barely tested. No measured case had a halogen, a precursor or a large ligand, or was on Mo or a silicide.", "A random 162 steps were searched again on PET-MAD alone, about three times as hard and from another seed. In rev-vdW-DF2 its top was over 0.1 eV lower (about 14% of a typical barrier) in 24, and that much higher in 11. Only 10 of the lower ones were converged saddles that lead to the products, and those were at most 0.5 eV lower.", "As a test of the program alone, VASP made r²SCAN+rVV10 single points on the same structures for 1099 steps of smaller fragments without spin. Its barriers differed from our DFT code's by a mean 0.004 eV (0.6% of their mean size), and by at most 0.03."], "outcome": "The top is a saddle that was converged on DFT's forces, with a negative curvature along its mode. DFT relaxations from its two sides gave the structures before and after it. Those could stop at 0.05 eV/Å, so either may be a shelf and no true minimum.", "top_above_the_reactants_eV": {"rev-vdW-DF2": 1.02, "r²SCAN+rVV10": 1.1, "optB88-vdW": 1.07, "RPBE": 1.1, "range": "0.08 eV, 7% of their mean size (0.08 eV without RPBE)"}, "top_above_the_free_molecule_eV": {"rev-vdW-DF2": -1.2, "r²SCAN+rVV10": -1.2, "optB88-vdW": -1.06, "RPBE": -0.28, "range": "0.92 eV, 98% of their mean size (0.14 eV without RPBE)", "signs": "agree"}, "reaction_energy_eV": {"rev-vdW-DF2": 0.6, "r²SCAN+rVV10": 0.63, "optB88-vdW": 0.68, "RPBE": 0.71, "range": "0.11 eV, 17% of their mean size (0.08 eV without RPBE)", "signs": "agree"}, "rates": {"about": "By transition-state theory, at kT/h over the highest in free energy of the top and the two sides, with no tunnelling, diffusion or count of equivalent paths. Where two fragments meet, a constant is per site, and is to be multiplied by both coverages. The adsorbate's atoms vibrate harmonically on a rigid slab, with imaginary modes and those under 50 cm⁻¹ raised to that, which understates the entropy of what is loosely bound.", "°C": [200, 300, 400], "forward": {"rev-vdW-DF2_zero_point_change_to_the_top_eV": -0.14, "rev-vdW-DF2_prefactor_over_the_top_at_300_°C_per_s": "7.5e+12", "log10_rate_constant_per_s": {"rev-vdW-DF2": [3.5, 5.2, 6.4], "r²SCAN+rVV10": [2.6, 4.4, 5.7], "optB88-vdW": [2.9, 4.7, 6.0], "RPBE": [2.5, 4.4, 5.7], "range": [1.0, 0.8, 0.7], "range_without_RPBE": [0.9, 0.8, 0.7]}}, "backward": {"rev-vdW-DF2_zero_point_change_to_the_top_eV": -0.04, "rev-vdW-DF2_prefactor_over_the_top_at_300_°C_per_s": "1.1e+13", "log10_rate_constant_per_s": {"rev-vdW-DF2": [9.0, 9.7, 10.3], "r²SCAN+rVV10": [8.3, 9.2, 9.8], "optB88-vdW": [9.2, 9.9, 10.4], "RPBE": [9.2, 9.9, 10.4], "range": [0.9, 0.7, 0.6], "range_without_RPBE": [0.9, 0.7, 0.6]}}, "from_the_gas": {"about": "Of an ideal gas that is trapped at every collision, and then either leaves or takes this step, on 15 sites a nm².", "collisions_per_site_and_s_at_10_Pa": [13000.0, 12000.0, 11000.0], "log10_chance_per_collision": {"rev-vdW-DF2": [0.0, 0.0, 0.0], "r²SCAN+rVV10": [0.0, 0.0, 0.0], "optB88-vdW": [0.0, 0.0, 0.0], "RPBE": [-0.9, -1.5, -1.8], "range": [0.9, 1.5, 1.8], "range_without_RPBE": [0.0, 0.0, 0.0]}}}, "in_rev-vdW-DF2": {"apart": {"CH3CCH*": "C to 2 Mo; C to 1 Mo and 1 Si", "CH3CC*": "C to 2 Mo and 1 Si; C to 1 Mo and 1 Si", "H*": "H to 3 Mo"}, "along_the_path": {"before": {"eV_against_the_top_on_the_structures_mesh": -0.99, "parting_C1–H2_Å": 1.1, "bonded": "C to 1 Mo and 1 Si; C to 1 Mo"}, "top": {"eV_against_the_top_on_the_structures_mesh": 0.0, "parting_C1–H2_Å": 1.67, "bonded": "C to 2 Mo and 1 Si; H to 1 Mo; C to 1 Mo and 1 Si"}, "after": {"eV_against_the_top_on_the_structures_mesh": -0.32, "parting_C1–H2_Å": 2.66, "bonded": "C to 2 Mo and 1 Si; H to 1 Mo and 1 Si; C to 1 Mo and 1 Si"}}, "at_the_top": {"bonds_to_the_slab_Å": {"C1–Si(s)": [1.9], "C1–Mo(s)": [2.13, 2.36], "H2–Mo(s)": [1.75], "C3–Si(s)": [1.95], "C3–Mo(s)": [2.27]}, "own_bonds_Å": {"C1–C3": 1.41, "C3–C4": 1.5, "C4–H5": 1.1, "C4–H6": 1.1, "C4–H7": 1.1}, "bader_charge_e": -1.77, "bader_charges_e": {"C1": -1.0, "H2": -0.14, "C3": -0.72, "C4": 0.04, "H5": 0.02, "H6": 0.02, "H7": 0.01}, "work_function_eV": {"clean": 4.7, "with_it": 4.53}, "d_band_centre_of_the_bonded_atoms_when_clean_eV": -0.28, "largest_move_of_a_slab_atom_Å": 0.15, "wavenumbers_cm-1": "713i 129 156 198 284 352 391 441 559 621 914 979 1041 1304 1344 1413 1425 1733 2914 2971 3002", "structure_Å": "C1 0.00 0.00 0.95; H2 0.88 -1.40 1.15; C3 0.83 1.07 1.35; C4 0.73 1.92 2.59; H5 1.23 1.41 3.43; H6 -0.32 2.08 2.86; H7 1.22 2.89 2.44; Mo(s) 0.68 -1.32 -0.58; Mo(s) -0.07 1.77 -0.61; Si(s) -1.68 -0.33 0.13; Si(s) 2.33 0.95 0.10"}}, "notes": ["No barrier was sought between the gas and its adsorbed state."], "run_times": ["a search for a fragment's poses with the learned potential PET-MAD (79 atoms): 569 s on 16 vCPUs (Intel Xeon).", "a search for a step's saddles with the learned potential PET-MAD (79 atoms): 607 s on 16 vCPUs (Intel Xeon).", "rev-vdW-DF2 search for a saddle and its ends in our DFT code, with the learned potential PET-MAD choosing the steps (79 atoms): 1,951 s on 16 vCPUs (AMD EPYC).", "rev-vdW-DF2 relaxation of a slab in our DFT code (72 atoms): 31 s on 16 vCPUs (AMD EPYC).", "rev-vdW-DF2 single point on a slab in our DFT code, with a search for lower electronic states, 3 runs (72 to 79 atoms): 19 to 558 s each on 16 vCPUs (AMD EPYC, Intel Xeon).", "r²SCAN+rVV10 single point on a slab in our DFT code, with a search for lower electronic states, 2 runs (72 to 79 atoms): 95 to 163 s each on 16 vCPUs (AMD EPYC).", "optB88-vdW single point on a slab in our DFT code, with a search for lower electronic states, 2 runs (72 to 79 atoms): 30 to 41 s each on 16 vCPUs (AMD EPYC).", "RPBE single point on a slab in our DFT code, with a search for lower electronic states, 2 runs (72 to 79 atoms): 39 to 135 s each on 16 vCPUs (AMD EPYC, Intel Xeon).", "searches for saddles and their ends with a learned potential, and not DFT (79 atoms): 21 s on one shared H100.", "rev-vdW-DF2 force constants of an adsorbate by finite differences in our DFT code, 2 runs (79 atoms): 652 to 1,265 s each on 16 vCPUs (Intel Xeon)."]}